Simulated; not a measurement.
{"material": "bilayer VTe₂", "family": "van der Waals bilayers", "design": {"layer": "VTe2"}, "joint": "bilayer VTe₂", "method": "Two layers in vacuum, at 0 K, with their atoms and lattice relaxed in r²SCAN+rVV10 (PAW, 500 eV, and 700 eV for the lattice). They are also pressed up to 1.2 Å closer and relaxed again, and the lower minimum is kept. Stiffnesses are those between the layers' centres of mass, with each plane of atoms free to move as a whole, and that for shear is the mean of two directions. The parted layers keep the joint's lattice. Where a crystal has two unlike gaps that alternate, only one is calculated. Band gaps are found on a k-mesh, where any spin–orbit shift is r²SCAN's, and any shift to HSE06 is interpolated from a mesh that may be coarser. Energies and forces have no spin–orbit coupling or dipole correction. No other stacking, magnetic order or charge-density wave is sought.", "check_against_measurements": {"summary": "Against the shear modes of few-layer graphene, hBN and 18 stacks of chalcogenides, measured by Raman scattering or pump and probe, the mean shear stiffness was 38% off in a change between two of them, and it met the check's bar only without Bi₂Te₃ (Zhao et al., 2014), which had been set aside beforehand. It was too low in every case, and by 26 to 62% in the tellurides, among them MnBi₂Te₄ (Bartram et al., 2022), the only magnet or ternary, and one crystal's softer direction was threefold off (Froehlicher et al., 2017). Against breathing modes the normal stiffness was too low in 17 of 20 crystals, and most of its error is from Bi₂Te₃ and MnBi₂Te₄, whose measurements others contradict. The gap was 0.15 Å wider on average than 26 bulk crystals' (Crystallography Open Database), or 0.08 Å without the four whose outermost atoms are pnictogens. The work of separation missed its bar, and at 0.19 J/m² off in a change did no better than predicting none.", "properties": {"shear stiffness": {"bar": "met", "least_change_taken_as_resolved": "40%"}, "normal stiffness": {"bar": "missed, with an error in a change of 76% on all 20 crystals, against a bar of 28%, and 104% for predicting no change", "least_change_taken_as_resolved": "80%"}, "gap between the layers": {"bar": "missed, with an error in a change of 0.33 Å, against a bar of 0.15, and 0.64 for predicting no change", "least_change_taken_as_resolved": "0.35 Å"}}, "failed": {"work of separation": "an error in a change of 0.19 J/m², against a bar of 0.10 and 0.19 for predicting no change"}}, "start": "The layers began as they lie in a library's structure of the crystal, which a learned potential had relaxed. Their gap began at 2.86 Å. Once relaxed, they were pressed 1.2 Å closer and relaxed again, which led to the same energy, within 0.002 J/m².", "spins": "The spins began parallel. The cell's moment is 7.67 μB.", "k_mesh": [15, 6], "values": {"normal_stiffness_GPa_per_nm": 59.2, "breathing_mode_per_cm": 27.7, "breathing_mode_share_of_rigid_motion": 1.0, "shear_stiffness_GPa_per_nm": 25.5, "shear_modes_per_cm": [18.0, 18.5], "gap_between_outermost_nuclei_angstrom": 3.009, "nearest_atoms": "Te–Te", "nearest_distance_angstrom": 3.78, "work_of_separation_J_per_m2": 0.359, "rigid_pull_angstrom_and_J_per_m2": [[-0.3645, 0.0591], [-0.1845, 0.013], [-0.0045, 0.0], [0.1755, 0.0085], [0.3555, 0.0293], [0.5355, 0.055], [0.7155, 0.0823], [0.8955, 0.1098], [1.0755, 0.1366]], "one_layer_as_it_lies_in_the_joint": {"method": "r²SCAN+rVV10 without spin–orbit coupling", "band_gap_eV": 0}, "bilayer": {"method": "r²SCAN+rVV10 without spin–orbit coupling", "band_gap_eV": 0}}, "structure_before_relaxing": {"lattice_angstrom": [[3.6475, 0.0, 0.0], [-1.8237, 9.5862, 0.0], [0.0, 0.0, 25.92]], "symbols": ["V", "Te", "V", "V", "Te", "Te", "Te", "Te", "Te", "V", "Te", "V", "V", "Te", "Te", "Te", "Te", "Te"], "positions_angstrom": [[0.0, 0.0, 9.686], [1.824, 1.014, 11.456], [1.824, 2.816, 9.608], [0.0, 6.77, 9.764], [0.0, 8.572, 7.916], [0.0, 2.035, 7.84], [1.824, 7.551, 11.532], [0.0, 4.285, 11.037], [1.824, 5.302, 8.334], [1.824, 3.15, 16.234], [0.0, 4.165, 18.004], [0.0, 5.967, 16.156], [0.0, 0.334, 16.312], [0.0, 2.136, 14.464], [1.824, 5.185, 14.388], [1.824, 1.116, 18.08], [1.824, 7.435, 17.586], [0.0, 8.452, 14.883]], "layer": [0, 0, 0, 0, 0, 0, 0, 0, 0, 1, 1, 1, 1, 1, 1, 1, 1, 1]}, "structure": {"lattice_angstrom": [[3.6739, -0.0008, 0.0], [-1.839, 9.5888, 0.0], [0.0, 0.0, 25.92]], "symbols": ["V", "Te", "V", "V", "Te", "Te", "Te", "Te", "Te", "V", "Te", "V", "V", "Te", "Te", "Te", "Te", "Te"], "positions_angstrom": [[-0.001, -0.021, 9.664], [1.836, 1.003, 11.411], [1.836, 2.916, 9.648], [-0.003, 6.637, 9.723], [-0.003, 8.525, 7.911], [-0.001, 2.061, 7.884], [1.834, 7.511, 11.458], [-0.001, 4.271, 11.148], [1.834, 5.284, 8.183], [1.837, 3.172, 16.261], [0.001, 4.215, 18.014], [0.0, 6.102, 16.201], [0.001, 0.235, 16.276], [0.0, 2.148, 14.514], [1.837, 5.227, 14.467], [1.838, 1.09, 18.04], [1.837, 7.455, 17.741], [-0.002, 8.468, 14.776]], "layer": [0, 0, 0, 0, 0, 0, 0, 0, 0, 1, 1, 1, 1, 1, 1, 1, 1, 1]}, "run_times": ["r²SCAN+rVV10 relaxation of the lattice in the DFT code, 2 runs (18 atoms): 644 to 1,845 s each on 16 vCPUs (AMD EPYC, Intel Xeon).", "r²SCAN+rVV10 relaxation, 3 runs (9 to 18 atoms): 57 to 242 s each on 16 vCPUs (AMD EPYC).", "r²SCAN+rVV10 single points, 42 runs (18 atoms): 58 to 340 s each on 16 vCPUs (AMD EPYC, Intel Xeon).", "r²SCAN+rVV10 band edges, 2 runs (9 to 18 atoms): 108 to 197 s each on 16 vCPUs (AMD EPYC, Intel Xeon)."]}